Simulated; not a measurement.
{"formula": "Ti2RhIn", "space_group": "P4/mmm", "property": "optical response and colour of a metal", "method": {"name": "r²SCAN", "program": "dft", "known_error": "In our tests on 21 metals, its reflectance near 633 nm missed the measured one by 4 percentage points in the median, but by 19 to 28 in copper, TiN and AuAl₂, and in an earlier test by 38 in VN."}, "notes": ["The spectrum is that of independent particles, without local fields or spin–orbit coupling. The free electrons' damping isn't calculated, but taken as 0.1 eV. The transitions between bands are smeared by 0.1 eV, and their lifetimes, which would smooth peaks and dips, are left out.", "A reflectance is a flat surface's at normal incidence, and the colour is that of its mirror reflection in daylight. They and ε are means over polarisations. The film is free-standing and has that mean ε, and the sunlight is AM1.5G. The sphere is far smaller than the wavelength, and a value for a range is a mean over photon energy.", "These are the figures of the magnetic order that is given, and can change much with that order. The plasma energy and colour can be far off if the moments are false.", "The lowest plasmon is taken as the first energy at which ε₁ rises through zero with an ε₂ under 2, or under 5 if that zero is sharp. The strongest peak of energy loss can lie far higher. Over 8 eV ε₁ often grazes zero, so the plasmon can be many eV wide, and another zero could have counted. Its energy hasn't been tested against measurement.", "The remaining notes are on the crystal's structure and ground state.", "r²SCAN can give a metal moments that are too large, or that the real one lacks, and can choose the wrong order."], "structure": {"cell": {"a": 2.919, "c": 7.999}, "sites": [["Ti", "2g", 0, 0, 0.2141], ["Rh", "1c", 0.5, 0.5, 0], ["In", "1d", 0.5, 0.5, 0.5]], "relaxed_in": "r²SCAN", "starting_structure": "a calculated one from the Alexandria database"}, "values": {"unscreened_plasma_energy_of_free_electrons_eV": 3.15, "least_unscreened_plasma_energy_over_polarisations_eV": 2.57, "polarisation_of_plasmon_and_onset": "across c", "lowest_plasmon_eV": 12.5, "interband_onset_eV": null, "reflectance_percent": {"450 nm": 53, "550 nm": 52, "633 nm": 55, "650 nm": 56}, "permittivity_at_633_nm": {"ε1": 1.9, "ε2": 24}, "interband_ε2": {"0.5 eV": 40, "0.75 eV": 29, "1 eV": 37, "1.25 eV": 35, "1.5 eV": 31, "2 eV": 24, "3 eV": 18, "5 eV": 15}, "colour_CIELAB": {"L*": 77, "a*": 3, "b*": 0, "C*": 3}, "sunlight_absorbed_by_an_opaque_piece_percent": 44, "daylight_through_a_10_nm_film_percent": 21, "width_of_hyperbolic_range_eV": 0.0, "absorption_of_a_small_sphere_in_water_um2_per_um3": {"400 to 700 nm": 11, "700 to 1350 nm": 3.7}, "mean_interband_ε2_from_800_to_2500_nm": 34}, "ground_state": {"method": "r²SCAN", "program": "dft", "energy_above_hull_meV_per_atom": 49, "magnetic_order": "antiferromagnetic"}, "notes_on_the_results": {"notes": ["The free electrons' plasma energy is 3.15 eV (3.4 across c and 2.6 along c). The plasmon is given for light polarised across c, where the crystal conducts best. That polarisation's ε₁ first rises through zero at 0.59 eV, but with an ε₂ of 44 that is too damped to count as a plasmon. The lowest zero that is sharp, or has little loss, is the plasmon at 12.50 eV.", "Up to 8 eV, the mean ε₂ of the transitions between bands has local peaks of 37 at 1.1 eV and 19 at 4.5 eV. For light polarised across c, the ε₂ of the transitions between bands is already over 1 at 0.3 eV, the lowest energy that is looked at, so no onset is given. A clear window, in which it stays under 1 just above the plasmon, is looked for only where the plasmon lies under 5 eV.", "At 633 nm, depending on the polarisation, it reflects 58% across c and 49% along c, a contrast of 9 points.", "Between 0.5 and 5 eV, a small sphere of it in water absorbs with its most prominent peak at 3.61 eV, where its cross-section for each volume is 28 μm² per μm³ and ε is −1.2 + 11i for the polarisation that absorbs most. By 5 eV that cross-section has risen further, to 35. The sphere's plasmon needs ε₁ near −3.5 and a small ε₂.", "From 2.67 eV to 3.69 eV, ε₁ is negative for one polarisation and positive for another, and that is the widest of several such stretches. But to count as hyperbolic it has to be larger in size than ε₂ in both, and no such range is 0.05 eV wide. Within that stretch it comes nearest at 3.40 eV, where ε is −3.8 + 14i across c and 4.6 + 16i along c."]}, "run_times": {"this_property": ["r²SCAN single point with independent-particle optics (4 atoms, 3,072 k-points, 1,536-point k-mesh for the optics, 64 bands, k·p interpolation between the k-points, spin-polarised): 2.2 min on 4 vCPUs (AMD EPYC)."]}}